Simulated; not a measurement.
{"formula": "Ba2GeSbAs", "space_group": "P2_1/m", "property": "optical response and colour of a metal", "method": {"name": "r²SCAN+rVV10", "program": "dft", "known_error": "In our tests on 21 metals, its reflectance near 633 nm missed the measured one by 4 percentage points in the median, but by 19 to 28 in copper, TiN and AuAl₂, and in an earlier test by 38 in VN."}, "notes": ["The spectrum is that of independent particles, without local fields or spin–orbit coupling. The free electrons' damping isn't calculated, but taken as 0.1 eV. The transitions between bands are smeared by 0.1 eV, and their lifetimes, which would smooth peaks and dips, are left out.", "A reflectance is a flat surface's at normal incidence, and the colour is that of its mirror reflection in daylight. They and ε are means over polarisations. The film is free-standing and has that mean ε, and the sunlight is AM1.5G. The sphere is far smaller than the wavelength, and a value for a range is a mean over photon energy. The dip is the lowest clear local minimum from 390 to 750 nm, and its place is only rough."], "caution": "The crystal's structure or ground state is in some doubt; see the notes after the results.", "structure": {"cell": {"a": 7.789, "b": 4.657, "c": 10.155, "beta": 105.03}, "sites": [["Ba", "2e", 0.2368, 0.25, 0.4147], ["Ba", "2e", 0.241, 0.25, 0.9754], ["Ge", "2e", 0.5354, 0.25, 0.8016], ["Sb", "2e", 0.6519, 0.25, 0.3059], ["As", "2e", 0.8433, 0.25, 0.8055]], "relaxed_in": "r²SCAN+rVV10", "starting_structure": "a calculated one from the Alexandria database"}, "values": {"unscreened_plasma_energy_of_free_electrons_eV": null, "polarisation_of_plasmon_and_onset": "none, as they are those of the mean ε", "lowest_plasmon_eV": null, "interband_onset_eV": null, "reflectance_percent": {"450 nm": 36, "550 nm": 32, "633 nm": 32, "650 nm": 32}, "permittivity_at_633_nm": {"ε1": 8.0, "ε2": 7.6}, "dip_in_reflectance": {"wavelength_nm": 620, "reflectance_percent": 32}, "interband_ε2": {"0.5 eV": 18, "0.75 eV": 13, "1 eV": 9.5, "1.25 eV": 7.1, "1.5 eV": 5.3, "2 eV": 7.4, "3 eV": 9.4, "5 eV": 7.8}, "colour_CIELAB": {"L*": 64, "a*": 0, "b*": -4, "C*": 4}, "sunlight_absorbed_by_an_opaque_piece_percent": 64, "daylight_through_a_10_nm_film_percent": 45, "width_of_hyperbolic_range_eV": 0.0, "absorption_of_a_small_sphere_in_water_um2_per_um3": {"400 to 700 nm": 11, "700 to 1350 nm": 5.1}, "mean_interband_ε2_from_800_to_2500_nm": 10}, "ground_state": {"method": "r²SCAN+rVV10", "program": "dft", "energy_above_hull_meV_per_atom": 70, "magnetic_order": "none"}, "notes_on_the_results": {"notes": ["In this method it is a semimetal, whose few free carriers depend on how the Fermi level is smeared. Their plasma energy comes out about 1.0 eV (1.4 along b, 0.8 along c and 0.7 perpendicular to the bc plane), which is too rough to count as a value, and the plasmon gets none either.", "Up to 8 eV, the mean ε₂ of the transitions between bands has local peaks of 17 at 0.5 eV, 10 at 3.3 eV and 10 at 4.5 eV. It is already over 1 at 0.3 eV, the lowest energy that is looked at, so no onset is given.", "At 633 nm, by axis, ε is 6.4 + 5.8i along b, 7.8 + 9.0i at 28° from a and 9.8 + 7.8i at 43° from c. Depending on the polarisation, the reflectance runs from 28 to 39%, a contrast of 11 points.", "Between 0.5 and 5 eV, a small sphere of it in water absorbs with its most prominent peak at 1.50 eV, where its cross-section for each volume is 8.0 μm² per μm³ and ε is −0.77 + 7.0i for the polarisation that absorbs most. By 5 eV that cross-section has risen further, to 64. The sphere's plasmon needs ε₁ near −3.5 and a small ε₂.", "From 4.18 eV to 5.49 eV, ε₁ is negative for one polarisation and positive for another, and that is the widest of several such stretches. But to count as hyperbolic it has to be larger in size than ε₂ in both, and no such range is 0.05 eV wide. Within that stretch it comes nearest at 4.67 eV, where ε is −1.5 + 8.2i along b and 1.7 + 9.2i at 12° from c.", "The remaining notes are on the crystal's structure and ground state.", "Started from a learned potential's guess instead, DFT relaxes the crystal into another form, with space group P2_1/m and 34.49 Å³ per atom, which is 13 meV per atom lower, and which the energy above the hull doesn't count."]}, "run_times": {"this_property": ["r²SCAN+rVV10 single point with independent-particle optics (10 atoms, 168 k-points, 84-point k-mesh for the optics, 179 bands, k·p interpolation between the k-points): 50 s on 16 vCPUs (AMD EPYC)."]}}